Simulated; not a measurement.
{"formula": "ZrO2", "space_group": "P2_1/c", "property": "point defect", "of": {"defect": "Al on Zr's site"}, "method": {"name": "HSE06 supercell at one k-point, with the atoms held where r²SCAN left them after a search in PBEsol, and corrected for its size", "program": "VASP 6.6.1, with our DFT code for the band gap and the permittivities, and pydefect 0.10.1 for the correction", "known_error": "Only two deep acceptors' levels were checked, which were 0.06 and 0.13 eV deeper than measured; it binds localised holes less deeply than our study in r²SCAN, by up to 2 eV in the widest gaps."}, "notes": ["Charges from +3 to −1 were calculated, in a supercell of 72 atoms whose images lie 9.6 Å apart. There, at one mean-value k-point, away from Γ, VASP relaxed 17 defect structures with PBEsol, and then, with r²SCAN, the best at each charge that the defect held. A relaxation stops, often at its first step in the second functional, once it is predicted to gain under 4 meV more in the first or 8 meV in the second, and that gain is counted. One that runs out of steps may have up to 50 meV left. The size correction (after Kumagai and Oba) uses a static permittivity of 17 to 23 by axis.", "This Al has no valence electron left to give once the defect's charge is −1, so at +1 the further holes are on the host's atoms. Only the nearest neighbours are listed, so longer bonds may be left out.", "The remaining notes are on the crystal's structure and ground state.", "The gap in r²SCAN is typically 20 to 30% too narrow, by our tests."], "caution": "Some of these results are doubtful; see the notes after them.", "values": {"host_band_gap_eV": 5.21, "stable_charges": [2, 1, -1], "further_charges_may_be_stable": true, "transition_levels": [{"charges": "+2/+1", "above_valence_band_eV": 0.69, "below_conduction_band_eV": 4.52}, {"charges": "+1/-1", "above_valence_band_eV": 0.92, "below_conduction_band_eV": 4.28}]}, "structure": {"cell": {"a": 5.154, "b": 5.226, "c": 5.331, "beta": 99.41}, "sites": [["Zr", "4e", 0.2239, 0.0421, 0.2903], ["O", "4e", 0.0503, 0.7573, 0.0222], ["O", "4e", 0.4311, 0.1671, 0.6554]], "relaxed_in": "r²SCAN", "starting_structure": "a calculated one from the Open Quantum Materials Database"}, "ground_state": {"method": "r²SCAN", "program": "our DFT code", "energy_above_hull_meV_per_atom": 0, "magnetic_order": "none"}, "notes_on_the_results": {"notes": ["VASP then ran HSE06 on five of the defect's structures and on the perfect cell, with the atoms held. Those are the states that were stable in r²SCAN or might become so, and the hybrid hasn't tested any other charge. The valence-band top is the perfect cell's highest level, moved by r²SCAN's step from its k-point to the true top, and the gap of 5.2 eV is HSE06's by our DFT code.", "As the Fermi level rises through the gap, the defect's charge goes from +2 to +1, then −1. (+2/+1) lies 0.69 eV above the valence-band top and 4.52 eV below the conduction-band bottom. (+1/−1) lies 0.92 eV above the valence-band top and 4.28 eV below the conduction-band bottom. It takes more than one electron at once, but there the charge 0 lies 0.02 eV higher, so near that a negative U isn't shown.", "Counting from the valence-band top, the study from r²SCAN's energies, in the same gap, has (+2/0) unsettled at 0.68 eV; (0/−1) at 1.12 eV. That study's energy at a charge of 0 isn't plain r²SCAN's, whose self-interaction tends to spread a carrier. The trapped hole's energy is taken from its orbital, as calculated in the same structure without that carrier.", "At a charge of −1, it has 6 O at 1.87 to 2.21 Å, where Zr had 7 O at 2.05 to 2.27 Å (of which 1 O is now 2.82 Å away). At a charge of +1, it has 6 O at 1.90 to 2.00 Å, where Zr had 7 O at 2.05 to 2.27 Å (of which 1 O is now 2.67 Å away), and lies 0.4 Å off the site, and 2 O atoms have moved 0.6 to 0.8 Å off their sites, and two O have formed a bond of 1.54 Å. At a charge of +2, with one unpaired electron and 82% of the atoms' spin on two O, it has 6 O at 1.84 to 2.04 Å, where Zr had 7 O at 2.05 to 2.27 Å (of which 1 O is now 2.61 Å away), and lies 0.5 Å off the site, and one O atom has moved 0.9 Å off its site, and two O have formed a bond of 1.41 Å.", "At a charge of +2, HSE06 leaves a force of 2.4 eV/Å, net of any in the perfect cell, on an atom, so that state might gain up to some tenths of an eV by relaxing. With self-interaction taken out, the study in r²SCAN traps a hole 1.12 eV from the valence-band top, at a charge of 0. Methods can differ by half an eV or more on such a carrier, even on one structure.", "HSE06 often makes so wide a gap too narrow, by a few tenths of an eV or, in the widest, by over 2 eV, so levels may lie further from one edge or both than is given, and one just inside the true gap may be missed.", "The remaining notes are on the crystal's structure and ground state.", "The crystal's relaxation moved far from the starting structure."]}, "run_times": {"this_property": ["Our DFT code, r²SCAN single point (12 atoms, 72 k-points): 22 s on 4 vCPUs (Intel Xeon).", "Our DFT code, HSE06 single point with band energies (12 atoms, 40 k-points, bands at 3 k-points): 31 s on 16 vCPUs (AMD EPYC).", "Our DFT code, r²SCAN single point with band energies (12 atoms, 126 k-points, bands at 4 k-points): 12 s on 4 vCPUs (Intel Xeon).", "Our DFT code, r²SCAN DFPT Γ-point phonons, permittivity and Born charges with their ground state (12 atoms, 72 k-points, further k-points of its own for the field's response): 23 s on 16 vCPUs (AMD EPYC).", "pydefect, finite-size charge corrections, 31 runs: 2 to 4 s each on 4 vCPUs, summing to 89 s.", "Its runs, timed or not, include those on the perfect crystal, and the semilocal search for the defect's structures."]}}